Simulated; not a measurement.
{"formula": "La2BC2", "space_group": "C2/m", "property": "optical response and colour of a metal", "method": {"name": "r²SCAN", "program": "dft", "known_error": "In our tests on 21 metals, its reflectance near 633 nm missed the measured one by 4 percentage points in the median, but by 19 to 28 in copper, TiN and AuAl₂, and in an earlier test by 38 in VN."}, "notes": ["The spectrum is that of independent particles, without local fields or spin–orbit coupling. The free electrons' damping isn't calculated, but taken as 0.1 eV. The transitions between bands are smeared by 0.1 eV, and their lifetimes, which would smooth peaks and dips, are left out.", "A reflectance is a flat surface's at normal incidence, and the colour is that of its mirror reflection in daylight. They and ε are means over polarisations. The film is free-standing and has that mean ε, and the sunlight is AM1.5G. The sphere is far smaller than the wavelength, and a value for a range is a mean over photon energy. The dip is the lowest clear local minimum from 390 to 750 nm, and its place is only rough.", "r²SCAN misplaces the f levels of La, so the transitions from or to them are unreliable.", "The lowest plasmon is taken as the first energy at which ε₁ rises through zero with an ε₂ under 2, or under 5 if that zero is sharp. The strongest peak of energy loss can lie far higher."], "values": {"unscreened_plasma_energy_of_free_electrons_eV": 4.11, "least_unscreened_plasma_energy_over_polarisations_eV": 3.58, "polarisation_of_plasmon_and_onset": "in the direction in which the crystal conducts best", "lowest_plasmon_eV": 5.56, "interband_onset_eV": null, "reflectance_percent": {"450 nm": 23, "550 nm": 21, "633 nm": 22, "650 nm": 22}, "permittivity_at_633_nm": {"ε1": 2.8, "ε2": 4.5}, "dip_in_reflectance": {"wavelength_nm": 560, "reflectance_percent": 21}, "interband_ε2": {"0.5 eV": 15, "0.75 eV": 11, "1 eV": 5.6, "1.25 eV": 4.5, "1.5 eV": 4.5, "2 eV": 4.3, "3 eV": 4.5, "5 eV": 8.8}, "colour_CIELAB": {"L*": 53, "a*": 3, "b*": -4, "C*": 5}, "sunlight_absorbed_by_an_opaque_piece_percent": 61, "daylight_through_a_10_nm_film_percent": 64, "width_of_hyperbolic_range_eV": 0.0, "absorption_of_a_small_sphere_in_water_um2_per_um3": {"400 to 700 nm": 12, "700 to 1350 nm": 17}, "mean_interband_ε2_from_800_to_2500_nm": 7.4}, "structure": {"cell": {"a": 5.612, "b": 5.564, "c": 5.936, "beta": 110.67}, "sites": [["La", "4i", 0.3318, 0, 0.7146], ["B", "2a", 0, 0, 0], ["C", "4i", 0.1475, 0, 0.2612]], "relaxed_in": "r²SCAN", "starting_structure": "a calculated one from the Open Quantum Materials Database"}, "ground_state": {"method": "r²SCAN", "program": "dft", "energy_above_hull_meV_per_atom": 0, "magnetic_order": "none"}, "notes_on_the_results": {"notes": ["The free electrons' plasma energy is 4.11 eV (4.9 nearly perpendicular to the ab plane, 3.7 at 3° from a and 3.6 along b). The plasmon is given for light polarised in the direction in which the crystal conducts best. That polarisation's ε₁ first rises through zero at 1.60 eV, but with an ε₂ of 5.8 that is too damped to count as a plasmon. The lowest zero that is sharp, or has little loss, is the plasmon at 5.56 eV.", "Up to 8 eV, the mean ε₂ of the transitions between bands has local peaks of 9.1 at 3.8 eV and 7.4 at 7.0 eV. For light polarised in the direction in which the crystal conducts best, the ε₂ of the transitions between bands is already over 1 at 0.3 eV, the lowest energy that is looked at, so no onset is given. A clear window, in which it stays under 1 just above the plasmon, is looked for only where the plasmon lies under 5 eV.", "At 633 nm, by axis, ε is 2.2 + 5.4i at 21° from c, 2.4 + 3.7i along b and 3.7 + 4.6i at 42° from a. Depending on the polarisation, the reflectance runs from 18 to 29%, a contrast of 10 points by the unrounded values.", "Between 0.5 and 5 eV, a small sphere of it in water absorbs with its most prominent peak at 1.42 eV, where its cross-section for each volume is 23 μm² per μm³ and ε is −3.3 + 5.3i for the polarisation that absorbs most. By 5 eV that cross-section has risen further, to 42. The sphere's plasmon needs ε₁ near −3.5 and a small ε₂.", "From 4.94 eV to 5.56 eV, ε₁ is negative for one polarisation and positive for another, and that is the widest of several such stretches. But to count as hyperbolic it has to be larger in size than ε₂ in both, and no such range is 0.05 eV wide. Within that stretch it comes nearest at 5.40 eV, where ε is −1.9 + 5.9i nearly perpendicular to the ab plane and 2.9 + 6.4i along b."]}, "run_times": {"this_property": ["r²SCAN single point with independent-particle optics (5 atoms, 720 k-points, 51 empty bands, k·p interpolation between the k-points): 35 min on 4 vCPUs (AMD EPYC)."]}}